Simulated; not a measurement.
{"material": "amorphous Hf₀.₆Nb₀.₄O₂.₂ on SiGe₃", "family": "amorphous insulators on silicon, germanium and other cubic channels", "design": {"channel": "SiGe3", "host": "Hf", "guest": "Nb", "share": 0.4, "nitrogen": 0}, "what": "one cell of amorphous Hf₀.₆Nb₀.₄O₂.₂", "formula": "Hf18Nb12O66", "method": "Quenched from the melt with the learned potential PET-MAD, which also gave the vibrations, and relaxed with its cell in r²SCAN (our DFT code). The gap with vibrations is from one snapshot, so its difference from the gap at rest is noisy. A gap is at Γ. It passes over one filled level for every 20 anions, and up to as many empty ones that are spread over fewer than ten atoms. The optical permittivity is from r²SCAN in VASP.", "check_against_measurements": {"summary": "This method failed its check, against internal photoemission from one group on 12 channels and photoemission from seven groups on silicon. Between channels, a change in the insulator's conduction edge over the channel's valence edge was 0.68 eV off (root mean square), where 0.5 was allowed and predicting no change gives 0.70. A change of insulator was 0.69 eV off for electrons, against 0.64, and 0.87 for holes, against 0.92. Without silica, both were about twice as far off as predicting no change. Against internal photoemission, the conduction edges of insulators other than silica lay 0.5 eV too low on silicon, on average, and 0.5 eV too high on germanium. Barriers for holes were 0.7 eV too high on average, and Al₂O₃'s and HfO₂'s on silicon 0.9 to 2.3 eV too high. Nine of the alloy channels weren't compared, SiGe among them. The channel's gap, which the barrier for electrons subtracts, is unchecked, as are the density, the permittivity and the bonds.", "properties": {}}, "caveats": ["By our own rule, a cell is partly crystallised if its cations' strongest Bragg peak is over half a perfect crystal's. Glassy ones have 0.15 to 0.4 of it, and some lie between.", "The hybrid's gaps of these glasses can miss those of real films by about 2 eV either way. Silica's is 9.9 eV against a measured 8.9 (Afanas'ev and Stesmans, 2000)."], "quench_ps": 13.8, "partly_crystallised": false, "density_g_cm3": 5.724, "optical_permittivity_zz": 3.685, "gap_ev": {"r2scan": 3.669, "hse06": 4.73, "dielectric_dependent_pbe0": 5.696, "dielectric_dependent_pbe0_with_vibrations": 5.424}, "cations": {"Hf": {"anions_around": 6.111, "median_bond_angstrom": 2.101}, "Nb": {"anions_around": 5.417, "median_bond_angstrom": 1.945}}, "largest_force_left_ev_angstrom": 0.046, "structure_from_learned_potential": {"lattice_angstrom": [[11.755, 0.0, 0.0], [0.0, 11.755, 0.0], [0.0, 0.0, 11.755]], "sites_fractional": [["O", 0.3507, 0.9556, 0.3009], ["Nb", 0.3631, 0.8859, 0.445], ["O", 0.1513, 0.8465, 0.7091], ["O", 0.3259, 0.3775, 0.6573], ["Hf", 0.9846, 0.4785, 0.1335], ["Nb", 0.542, 0.3833, 0.9746], ["O", 0.6129, 0.3746, 0.2391], ["O", 0.5538, 0.1633, 0.2995], ["O", 0.7245, 0.0909, 0.0336], ["O", 0.5469, 0.4303, 0.8255], ["Hf", 0.9311, 0.9814, 0.2691], ["O", 0.2686, 0.7606, 0.4029], ["Nb", 0.2934, 0.9222, 0.7019], ["O", 0.6994, 0.7993, 0.3085], ["O", 0.8742, 0.9201, 0.8707], ["Hf", 0.2555, 0.9596, 0.9678], ["Hf", 0.1344, 0.7265, 0.2822], ["O", 0.5838, 0.5131, 0.0529], ["Hf", 0.3384, 0.2237, 0.0045], ["O", 0.0977, 0.34, 0.7521], ["O", 0.5222, 0.2212, 0.0329], ["Hf", 0.8527, 0.0995, 0.5695], ["O", 0.9992, 0.6493, 0.1949], ["O", 0.7835, 0.0872, 0.7275], ["O", 0.9467, 0.4351, 0.2908], ["O", 0.268, 0.0742, 0.7334], ["O", 0.7681, 0.044, 0.2886], ["O", 0.3947, 0.6008, 0.7456], ["O", 0.3456, 0.5294, 0.4941], ["O", 0.1777, 0.1241, 0.3471], ["Hf", 0.2035, 0.0125, 0.2249], ["O", 0.0787, 0.4441, 0.5348], ["O", 0.0955, 0.8952, 0.2868], ["O", 0.757, 0.588, 0.1929], ["O", 0.2363, 0.8773, 0.1054], ["O", 0.1939, 0.2316, 0.5667], ["O", 0.8592, 0.3779, 0.789], ["O", 0.7554, 0.9523, 0.5091], ["O", 0.1419, 0.4706, 0.0873], ["Nb", 0.7825, 0.0445, 0.8793], ["Hf", 0.2468, 0.386, 0.4881], ["Hf", 0.55, 0.8352, 0.2662], ["O", 0.2066, 0.4063, 0.3259], ["O", 0.0238, 0.0701, 0.1566], ["O", 0.6221, 0.5532, 0.389], ["Nb", 0.6113, 0.5341, 0.2152], ["O", 0.8775, 0.489, 0.0016], ["Hf", 0.0511, 0.152, 0.0072], ["Nb", 0.8227, 0.8093, 0.5135], ["O", 0.4018, 0.3054, 0.4308], ["O", 0.2342, 0.9662, 0.5199], ["O", 0.3995, 0.0585, 0.975], ["O", 0.9153, 0.8287, 0.6364], ["O", 0.4327, 0.4754, 0.2688], ["O", 0.3858, 0.4017, 0.0313], ["Nb", 0.7044, 0.5623, 0.5226], ["Hf", 0.8444, 0.7289, 0.2488], ["O", 0.9311, 0.2454, 0.5683], ["O", 0.9775, 0.3052, 0.0569], ["O", 0.3345, 0.8713, 0.8453], ["Hf", 0.969, 0.5235, 0.4274], ["O", 0.5527, 0.9425, 0.1292], ["O", 0.4148, 0.8856, 0.6042], ["O", 0.0748, 0.6496, 0.4123], ["O", 0.5381, 0.9572, 0.4022], ["O", 0.8368, 0.6453, 0.4207], ["Hf", 0.1213, 0.0947, 0.4985], ["O", 0.4746, 0.7611, 0.412], ["O", 0.9116, 0.8353, 0.3789], ["O", 0.8763, 0.864, 0.161], ["O", 0.7073, 0.1672, 0.4984], ["O", 0.5126, 0.6723, 0.2193], ["O", 0.3484, 0.2719, 0.1908], ["Nb", 0.4495, 0.4757, 0.6989], ["O", 0.22, 0.1051, 0.0794], ["Hf", 0.3858, 0.6226, 0.3628], ["O", 0.0137, 0.0484, 0.6504], ["Nb", 0.5687, 0.0551, 0.0187], ["O", 0.7035, 0.3259, 0.975], ["O", 0.901, 0.1642, 0.9129], ["O", 0.0959, 0.998, 0.9034], ["O", 0.5874, 0.4957, 0.6087], ["Nb", 0.6524, 0.0706, 0.3881], ["Hf", 0.0119, 0.9249, 0.7579], ["Nb", 0.4687, 0.3001, 0.2925], ["Hf", 0.277, 0.4504, 0.1797], ["O", 0.8455, 0.4802, 0.5566], ["Hf", 0.9697, 0.3743, 0.657], ["O", 0.3807, 0.271, 0.8476], ["O", 0.2649, 0.6199, 0.234], ["O", 0.182, 0.2264, 0.9194], ["O", 0.9611, 0.0596, 0.4323], ["Hf", 0.2406, 0.2503, 0.7497], ["O", 0.7035, 0.7102, 0.5798], ["Nb", 0.8545, 0.3438, 0.9415], ["O", 0.618, 0.999, 0.8777]]}, "structure_after_r2scan": {"lattice_angstrom": [[11.206, 0.59, -0.071], [0.59, 11.898, -0.186], [-0.071, -0.186, 11.748]], "sites_fractional": [["O", 0.3585, 0.9249, 0.2975], ["Nb", 0.3753, 0.8814, 0.4559], ["O", 0.1814, 0.8477, 0.7209], ["O", 0.3257, 0.3923, 0.6645], ["Hf", 0.9431, 0.4507, 0.1377], ["Nb", 0.4968, 0.3888, 0.9437], ["O", 0.6322, 0.368, 0.2438], ["O", 0.554, 0.1467, 0.2664], ["O", 0.7409, 0.1002, 0.0414], ["O", 0.4845, 0.4782, 0.8201], ["Hf", 0.9377, 0.9608, 0.2604], ["O", 0.278, 0.7558, 0.4359], ["Nb", 0.3209, 0.9207, 0.7095], ["O", 0.6936, 0.8036, 0.2968], ["O", 0.8673, 0.9291, 0.8591], ["Hf", 0.2789, 0.9848, 0.9578], ["Hf", 0.1198, 0.727, 0.3428], ["O", 0.572, 0.4905, 0.0514], ["Hf", 0.3162, 0.2429, 0.0285], ["O", 0.0974, 0.3409, 0.7538], ["O", 0.5096, 0.2465, 0.0756], ["Hf", 0.8504, 0.0944, 0.5628], ["O", 0.0083, 0.6131, 0.2522], ["O", 0.7644, 0.1001, 0.7155], ["O", 0.9333, 0.4068, 0.2938], ["O", 0.2858, 0.0741, 0.7492], ["O", 0.7657, 0.0225, 0.2797], ["O", 0.365, 0.6571, 0.6961], ["O", 0.3701, 0.5183, 0.4972], ["O", 0.1854, 0.1176, 0.352], ["Hf", 0.2065, 0.0059, 0.2203], ["O", 0.0876, 0.4271, 0.5394], ["O", 0.1142, 0.8894, 0.2878], ["O", 0.7696, 0.5708, 0.1845], ["O", 0.2743, 0.9008, 0.0896], ["O", 0.2219, 0.2249, 0.5716], ["O", 0.8453, 0.3759, 0.7691], ["O", 0.7695, 0.9462, 0.5063], ["O", 0.1114, 0.4481, 0.0974], ["Nb", 0.7686, 0.0596, 0.8677], ["Hf", 0.2655, 0.3739, 0.4953], ["Hf", 0.5307, 0.834, 0.2494], ["O", 0.1842, 0.439, 0.3486], ["O", 0.0192, 0.0517, 0.1497], ["O", 0.6106, 0.5546, 0.3847], ["Nb", 0.6134, 0.5216, 0.2011], ["O", 0.8361, 0.4729, 0.9901], ["Hf", 0.0418, 0.1458, 0.0088], ["Nb", 0.8425, 0.7977, 0.5173], ["O", 0.4207, 0.3003, 0.4104], ["O", 0.243, 0.9702, 0.5344], ["O", 0.4053, 0.0871, 0.9962], ["O", 0.9366, 0.815, 0.6415], ["O", 0.4332, 0.4752, 0.2582], ["O", 0.3512, 0.4218, 0.0342], ["Nb", 0.7086, 0.572, 0.5136], ["Hf", 0.8432, 0.7159, 0.2478], ["O", 0.9585, 0.2237, 0.559], ["O", 0.9442, 0.2942, 0.0562], ["O", 0.3782, 0.8816, 0.8522], ["Hf", 0.9966, 0.5115, 0.4111], ["O", 0.562, 0.9497, 0.132], ["O", 0.4467, 0.8804, 0.6069], ["O", 0.073, 0.6488, 0.4719], ["O", 0.532, 0.9608, 0.4071], ["O", 0.8382, 0.6414, 0.4154], ["Hf", 0.1188, 0.1032, 0.4999], ["O", 0.4926, 0.7566, 0.4089], ["O", 0.9326, 0.8156, 0.3741], ["O", 0.8984, 0.8334, 0.1573], ["O", 0.6997, 0.1648, 0.482], ["O", 0.5092, 0.6688, 0.2098], ["O", 0.3198, 0.2968, 0.2009], ["Nb", 0.4287, 0.5233, 0.6649], ["O", 0.2082, 0.126, 0.0965], ["Hf", 0.4049, 0.6203, 0.368], ["O", 0.0125, 0.0346, 0.6505], ["Nb", 0.5791, 0.0817, 0.0535], ["O", 0.6621, 0.3103, 0.9167], ["O", 0.8939, 0.1687, 0.8943], ["O", 0.0989, 0.001, 0.9055], ["O", 0.5937, 0.5287, 0.6142], ["Nb", 0.6466, 0.0601, 0.3794], ["Hf", 0.0222, 0.9202, 0.7605], ["Nb", 0.4799, 0.3007, 0.2656], ["Hf", 0.2501, 0.4703, 0.1927], ["O", 0.8516, 0.4734, 0.5398], ["Hf", 0.9688, 0.365, 0.6434], ["O", 0.3923, 0.2807, 0.868], ["O", 0.2572, 0.6321, 0.2571], ["O", 0.1798, 0.2166, 0.9161], ["O", 0.9647, 0.0452, 0.4259], ["Hf", 0.2528, 0.2544, 0.7517], ["O", 0.7169, 0.7188, 0.5796], ["Nb", 0.824, 0.3369, 0.9165], ["O", 0.6059, 0.0344, 0.8952]]}, "run_times": ["r²SCAN and HSE06 on the channel's crystal in our DFT code (8 atoms): 227 s on 16 vCPUs (AMD EPYC).", "melt, quench and vibrations of the glass with PET-MAD, 6 runs (96 atoms): 1,964 to 2,461 s each on 4 vCPUs (AMD EPYC).", "r²SCAN relaxation of the glass in our DFT code, 6 runs (96 atoms): 124 to 821 s each on 16 vCPUs (AMD EPYC).", "levels of the glass in our DFT code, once with HSE06 and twice with dielectric-dependent PBE0, 6 runs (96 atoms): 454 to 756 s each on 16 vCPUs (AMD EPYC, Intel Xeon).", "melt and quench of the insulator on the channel with PET-MAD, 10 runs (216 atoms): 1,114 to 1,412 s each on 16 vCPUs (AMD EPYC).", "r²SCAN relaxation of the stack in our DFT code, 10 runs (216 atoms): 258 to 770 s each on 16 vCPUs (AMD EPYC, Intel Xeon)."]}